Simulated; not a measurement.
{"formula": "C9H18N4O6", "space_group": "P1", "property": "Bader charges", "method": {"name": "r²SCAN+rVV10, with Bader's analysis of the density", "program": "our DFT code", "known_error": "In our tests on over 100 crystals, our DFT code's and VASP's mean charges of an element differed by 0.01 e in the median, and by about 0.3 e at most, in perchlorates, where our DFT code's match a calculation with all the electrons."}, "notes": ["Sites are numbered by element in the order of the structure's list, and are given only where an element's atoms differ by 0.05 e or more.", "A Bader charge is not an oxidation state: in a salt it's usually smaller, and in an alloy it also counts how the atoms share the space.", "Our own script averages the atoms' charges, and gives any maximum of the density on a bond between two like atoms of a non-metal or metalloid to those atoms.", "The remaining notes are on the crystal's structure and ground state.", "In a crystal of molecules, the gap in r²SCAN+rVV10 was typically 35 to 45% narrower than by G₀W₀ in our tests."], "values": {"mean_charges_e": {"C": 0.85, "H": 0.29, "O": -1.27, "N": -1.29}, "charges_of_unlike_sites_e": {"C1": 0.01, "C2": 1.75, "C3": 0.31, "C4": 0.37, "C5": 0.03, "C6": 1.69, "C7": -0.07, "C8": 1.83, "C9": 1.75, "H1": 0.06, "H2": 0.49, "H3": 0.5, "H4": 0.06, "H5": 0.5, "H6": 0.05, "H7": 0.03, "H8": 0.0, "H9": 0.53, "H10": 0.5, "H11": 0.52, "H12": 0.09, "H13": 0.52, "H14": 0.11, "H15": 0.65, "H16": 0.49, "H17": 0.04, "H18": 0.02, "O1": -1.26, "O2": -1.29, "O3": -1.27, "O4": -1.24, "O5": -1.29, "O6": -1.29, "N1": -1.31, "N2": -1.19, "N3": -1.34, "N4": -1.34}, "mean_basin_volumes_Å3": {"C": 6.5, "H": 4.4, "O": 16.8, "N": 14.2}}, "structure": {"cell": {"a": 5.317, "b": 6.51, "c": 10.011, "alpha": 70.14, "beta": 76.62, "gamma": 72.2}, "sites": [["C", "1a", 0, 0, 0], ["C", "1a", 0.0124, 0.497, 0.4966], ["C", "1a", 0.0837, 0.8409, 0.906], ["C", "1a", 0.1708, 0.2041, 0.1261], ["C", "1a", 0.2392, 0.0317, 0.0435], ["C", "1a", 0.53, 0.7433, 0.4716], ["C", "1a", 0.7329, 0.5868, 0.5688], ["C", "1a", 0.7865, 0.2276, 0.3203], ["C", "1a", 0.8396, 0.8049, 0.8693], ["H", "1a", 0.0501, 0.3634, 0.0671], ["H", "1a", 0.1444, 0.0143, 0.3462], ["H", "1a", 0.1553, 0.1078, 0.7233], ["H", "1a", 0.2098, 0.6799, 0.9598], ["H", "1a", 0.2531, 0.8636, 0.6919], ["H", "1a", 0.3558, 0.2357, 0.135], ["H", "1a", 0.3504, 0.8701, 0.1064], ["H", "1a", 0.3768, 0.0901, 0.9475], ["H", "1a", 0.44, 0.929, 0.7779], ["H", "1a", 0.4362, 0.4569, 0.2805], ["H", "1a", 0.5103, 0.2333, 0.5], ["H", "1a", 0.6526, 0.4444, 0.6391], ["H", "1a", 0.6839, 0.467, 0.1319], ["H", "1a", 0.7531, 0.6758, 0.6397], ["H", "1a", 0.8164, 0.7076, 0.3231], ["H", "1a", 0.8257, 0.0577, 0.5316], ["H", "1a", 0.8667, 0.9321, 0.0949], ["H", "1a", 0.8834, 0.1634, 0.9406], ["O", "1a", 0.0644, 0.5705, 0.3606], ["O", "1a", 0.1763, 0.3576, 0.5753], ["O", "1a", 0.298, 0.8202, 0.5202], ["O", "1a", 0.61, 0.7937, 0.3339], ["O", "1a", 0.7381, 0.6493, 0.9513], ["O", "1a", 0.7532, 0.9446, 0.7562], ["N", "1a", 0.0337, 0.1317, 0.2708], ["N", "1a", 0.2423, 0.9398, 0.7692], ["N", "1a", 0.6188, 0.3842, 0.2345], ["N", "1a", 0.6997, 0.1592, 0.4607]], "relaxed_in": "r²SCAN+rVV10", "starting_structure": "a measured one from the Crystallography Open Database"}, "ground_state": {"method": "r²SCAN+rVV10", "program": "our DFT code", "energy_above_hull_meV_per_atom": 102, "magnetic_order": "none"}, "notes_on_the_results": {"notes": ["The basins leave out 4% of the cell, where the density is under 0.001 electrons per bohr³.", "The remaining notes are on the crystal's structure and ground state.", "Its volume ends 5% smaller and its cell's b ends 6% shorter than in the measured structure from which it began. The calculation leaves out thermal and zero-point expansion."]}, "run_times": {"this_property": ["Our DFT code, r²SCAN+rVV10 single point with Bader charges (37 atoms, 144 k-points): 31 s on 16 vCPUs (AMD EPYC)."]}}